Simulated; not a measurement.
{"formula": "CaAgO2", "space_group": "C2/m", "property": "electric field gradients and quadrupole couplings", "method": {"name": "r²SCAN", "program": "dft", "known_error": "In our tests on 74 crystals, 83 quadrupole couplings of various elements lay typically 10% from the measured ones, and within 25% four times in five, though small ones can be far off."}, "notes": ["The gradients are for atoms at rest. Vzz is the tensor's principal value of largest size. A coupling is the size of eQVzz/h, for the isotope's tabulated quadrupole moment Q (Stone, IAEA, INDC(NDS)-0833, 2021). A site's number counts its element's sites in the structure's order."], "caution": "Some of these results are doubtful; see the notes after them.", "values": {"sites": {"Ag1": {"Vzz_1e21_V_per_m2": -3.05, "asymmetry": 0.64}, "Ag2": {"Vzz_1e21_V_per_m2": -14.1, "asymmetry": 0.33}, "Ca": {"Vzz_1e21_V_per_m2": -3.27, "asymmetry": 0.27, "isotope": "43Ca", "quadrupole_coupling_size_MHz": 3.23, "highest_NQR_line_MHz": 0.687}, "O1": {"Vzz_1e21_V_per_m2": 13.0, "asymmetry": 0.11, "Vzz_axis": "along b (towards a neighbouring Ag)", "isotope": "17O", "quadrupole_coupling_size_MHz": 8.06, "highest_NQR_line_MHz": 2.41}, "O2": {"Vzz_1e21_V_per_m2": -10.7, "asymmetry": 0.87, "Vzz_axis": "along b", "isotope": "17O", "quadrupole_coupling_size_MHz": 6.61, "highest_NQR_line_MHz": 1.78}}}, "structure": {"cell": {"a": 6.818, "b": 9.211, "c": 3.403, "beta": 91.44}, "sites": [["Ag", "2a", 0, 0, 0], ["Ag", "2b", 0, 0.5, 0], ["Ca", "4f", 0.25, 0.25, 0.5], ["O", "4g", 0, 0.2286, 0], ["O", "4i", 0.2499, 0, 0.3636]], "relaxed_in": "r²SCAN", "starting_structure": "a calculated one from the Alexandria database"}, "ground_state": {"method": "r²SCAN", "program": "dft", "energy_above_hull_meV_per_atom": 0, "magnetic_order": "none"}, "notes_on_the_results": {"notes": ["By Löwdin's projections, O1's p orbital along the axis of Vzz holds 1.48 electrons, and the two across it 1.77 each on average; O2's p orbital along the axis of Vzz holds 1.82 electrons, and the two across it 1.60 each on average. These counts move charge from anions to cations, so they compare only between sites with like neighbours, and to about 0.03 electron. In our tests such counts followed large changes of a gradient, but not always those of about 10%.", "At Ag1, Ag2 and Ca, a coarser mesh of k-points may change the gradient by up to a quarter, or by 0.04 × 10²¹ V/m² where it is small.", "Where the asymmetry is near 1, Vzz's sign and axis say little.", "The remaining notes are on the crystal's structure and ground state.", "The ground state's bands, in r²SCAN, touch or overlap only slightly, and that functional can close a real gap."]}, "run_times": {"this_property": ["r²SCAN single point with electric field gradients, 2 runs (8 atoms): 17 s (1,936 k-points) and 27 s (3,744 k-points) on 16 vCPUs (AMD EPYC).", "r²SCAN single point (8 atoms, 864 k-points): 12 s on 16 vCPUs (AMD EPYC).", "Together these used 15 vCPU-minutes."]}}